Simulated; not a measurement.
{"step": "SiCl4* → SiCl3* + Cl*", "covered_by": "Cl*, 6 in the cell, or 5.7 a nm²", "face": "δ-Ni₂Si(100)", "about": "Part of a network of reactions for the thermal atomic layer deposition of Ni2Si on itself. The slab was cut from the crystal at rev-vdW-DF2's lattice (a = 5.016, b = 3.715, c = 7.040 Å), and is 6.9 Å thick, with its lowest 44% of atoms held and Ni outermost. In rev-vdW-DF2 it had the lowest surface energy, by only 1 to 3%, of 57 endings of 9 low-index faces that aren't polar, each in its smallest cell, at chemical potentials midway between those of the film's equilibria with its two neighbouring solids. In rev-vdW-DF2's tests of this slab with Cl, CO and an adatom, a finer k-mesh than the energies' moved an energy of adsorption by up to 0.007 eV (0.5%), a wider cell (where the site was the same) by 0.009 eV (0.7%), and more held layers by 0.07 eV (5.0%), where the percentages are of those energies' mean size. The film is taken to be this form of the crystal, though it may grow in another, or be amorphous.", "method": "Plane-wave PAW DFT in our DFT code. rev-vdW-DF2 made the structures and vibrations, from starts that learned potentials proposed, and r²SCAN+rVV10, optB88-vdW and RPBE are single points on those structures. optB88-vdW is close kin to rev-vdW-DF2, so their agreement shows little. RPBE has no dispersion, so it binds large fragments too weakly, to the slab and to each other. A star marks what is adsorbed. Energies are electronic, with no zero-point energy unless they say so. PET-MAD ran with D3 dispersion. The slab is Ni48Si24, with its lowest 32 atoms held, in a cell of 1.05 nm² by 25 Å, with a dipole correction. Its k-mesh is 2×2 shifted for structures and 3×3 for energies, which are extrapolated from a Gaussian smearing of 0.2 eV. Each energy had a search for lower electronic states. rev-vdW-DF2's also tested for a magnet, and the other methods have spin only where it found one. In a bond or a structure the slab's atoms are marked (s) and the layer's (l), and z is from the slab's highest atom under the layer alone. Atoms count as bonded within 1.22 times the sum of their covalent radii plus 0.1 Å, and hollows of different stacking aren't told apart. Wavenumbers are with the slab held still, so by the reduced mass the stretch of a bond to one of its atoms is too low, by up to about half where that atom is much the lighter. The layer is held still too, so the stretch of a heavy atom's bond to one of its light atoms can be several times too low. The layer's copies are spectators, and whatever the equation names is added to them. Every structure has that same count, which stay whole on the slab but are arranged anew, and its energy is taken against the layer alone, as its own search arranged it, which needn't be the lowest way. What is added can squeeze the spectators into the rest of a small cell, which can cost more than on a wide face at this coverage. Only a metal atom that is added, bare or in a complex, may bond to spectators, and not if one of its ligands is their like. Any other bond to one counts as another species, and so as another step. Whether such a layer would form, or last at a process's temperature, isn't tested here. Each reactant and product is at its lowest found, in a cell of its own with the whole layer. But SiCl4* was sought by landing the free molecule, so a lower form may lie behind a barrier. A path may pass through such a form, and the values still count from the given one.", "the_layer_alone_in_rev-vdW-DF2": {"copies_by_their_bonds": {"Cl to 2 Ni": 4, "Cl to 1 Ni and 1 Si": 2}}, "search": "The learned potential PET-MAD began 18 scans and 40 guesses with the bonds half made, tried tops in 96 further arrangements of the spectators, and refined the lowest. DFT tried 2 of its lowest paths, and a lower one may exist. Moves between sites, of the spectators too, are taken to be faster than the step.", "known_errors": ["Against 15 barriers of small molecules on Ru, Rh, Ir and NiAl, derived from measurements (three are those of functionals that match molecular beams, one of them RPBE), the mean absolute error was 0.41 eV (46% of the mean size) in rev-vdW-DF2, 0.50 (55%) in r²SCAN+rVV10, 0.35 (39%) in optB88-vdW and 0.16 (18%) in RPBE. On average rev-vdW-DF2 put the 7 from the gas 0.56 eV (77%) too low, the 5 splittings on the surface 0.29 eV (31%) too low and the 3 recombinations 0.28 eV (22%) too high. In rev-vdW-DF2, 29 differences between them of over 0.2 eV (0.87 on average) were 58% off, and 86% had the right sign. So rev-vdW-DF2 missed our pass mark (0.2 eV and 25%, with differences under 50% off and 85% right in sign). RPBE met it. Trends between faces are barely tested. No measured case had a halogen, a precursor or a large ligand, or was on Mo or a silicide.", "That check is of clean faces. Among spectators only two values were checked, water's binding among O on Ru and CO's barrier to burning among O on Rh (with 0.44 of a layer, against the measured 0.5), and the mean absolute error was 0.18 eV (20% of the mean size) in rev-vdW-DF2, 0.33 (37%) in r²SCAN+rVV10, 0.18 (21%) in optB88-vdW and 0.27 (30%) in RPBE. These are too few for a pass.", "A lower arrangement may exist. A fragment that is no step's reactant has seldom had such a start.", "Of 161 random states and tops on covered faces, a search twice as long from another seed found one lower by over 0.1 eV for 29 (18%), by 1.12 eV at most, and only a higher one for 25. It found one for 1 of the 2 that had none.", "In 14 random cases with no spin in the narrower cells, VASP's r²SCAN+rVV10 gave the saddles' heights over their two ends within 0.008 eV of this program's on average (1.0% of their mean size), and 0.04 eV at worst."], "outcome": "The top is a saddle that was converged on DFT's forces, with a negative curvature along its mode. DFT relaxations from its two sides gave the structures before and after it. Those could stop at 0.05 eV/Å, so either may be a shelf and no true minimum. It's the highest point of a path of several stages, not all of which DFT followed. The reactants are still whole on both sides of this saddle, so it only changes how they're bound. ", "top_above_the_reactants_eV": {"covered": {"rev-vdW-DF2": 0.71, "r²SCAN+rVV10": 0.77, "optB88-vdW": 0.77, "RPBE": 1.26, "range": "0.55 eV, 63% of their mean size (0.06 eV without RPBE)"}, "clean": {"rev-vdW-DF2": 0.4, "r²SCAN+rVV10": 0.45, "optB88-vdW": 0.44, "RPBE": 0.5}}, "top_above_the_free_molecule_eV": {"covered": {"rev-vdW-DF2": 0.04, "r²SCAN+rVV10": -0.07, "optB88-vdW": -0.05, "RPBE": 1.57, "range": "1.64 eV, 379% of their mean size (0.11 eV without RPBE)", "signs": "differ"}, "clean": {"rev-vdW-DF2": -0.55, "r²SCAN+rVV10": -0.7, "optB88-vdW": -0.55, "RPBE": 0.59}}, "rise_of_the_top_from_the_clean_face_eV": {"rev-vdW-DF2": 0.58, "r²SCAN+rVV10": 0.63, "optB88-vdW": 0.5, "RPBE": 0.98, "range": "0.48 eV, 71% of their mean size (0.13 eV without RPBE)", "signs": "agree"}, "rates": {"about": "By transition-state theory, at kT/h over the highest in free energy of the top and the two sides, with no tunnelling, diffusion or count of equivalent paths. Where two fragments meet, a constant is per site, and is to be multiplied by both coverages. The adsorbate's atoms vibrate harmonically on a rigid slab, with imaginary modes and those under 50 cm⁻¹ raised to that, which understates the entropy of what is loosely bound. They leave out the layer's own vibrations and the entropy of its arrangements. The products apart have no energy here, so no rise to them is counted.", "°C": [200, 300, 400], "forward": {"rev-vdW-DF2_zero_point_change_to_the_top_eV": -0.01, "rev-vdW-DF2_prefactor_over_the_top_at_300_°C_per_s": "7.1e+11", "log10_rate_constant_per_s": {"rev-vdW-DF2": [4.4, 5.7, 6.6], "r²SCAN+rVV10": [3.7, 5.2, 6.2], "optB88-vdW": [3.7, 5.2, 6.2], "RPBE": [-1.5, 0.9, 2.5], "range": [5.9, 4.8, 4.1], "range_without_RPBE": [0.7, 0.5, 0.4]}}, "from_the_gas": {"about": "Of an ideal gas that is trapped at every collision, and then either leaves or takes this step, on 15 sites a nm². It assumes a free way to where the path begins, which may be a ready hole in the layer, so the real chance may be orders of magnitude lower.", "collisions_per_site_and_s_at_10_Pa": [6200.0, 5600.0, 5200.0], "log10_chance_per_collision_if_the_way_in_is_free": {"rev-vdW-DF2": [-5.0, -4.7, -4.5], "r²SCAN+rVV10": [-3.8, -3.8, -3.7], "optB88-vdW": [-4.1, -4.0, -3.9], "RPBE": [-21.3, -18.2, -16.0], "range": [17.5, 14.4, 12.3], "range_without_RPBE": [1.2, 0.9, 0.8]}}}, "in_rev-vdW-DF2": {"apart": {"SiCl4*": "Cl to 1 Ni", "Cl*": "Cl to 2 Ni"}, "along_the_path": {"before": {"eV_against_the_top_on_the_structures_mesh": -0.72, "parting_Si2–Cl3_Å": 2.1, "bonded": "Cl to 1 Ni"}, "top": {"eV_against_the_top_on_the_structures_mesh": 0.0, "parting_Si2–Cl3_Å": 2.14, "bonded": "Si to 1 Ni; Cl to 1 Ni (×2)"}, "after": {"eV_against_the_top_on_the_structures_mesh": -0.41, "parting_Si2–Cl3_Å": 2.85, "bonded": "Si to 1 Ni; Cl to 1 Ni and 1 Si; Cl to 1 Ni"}}, "at_the_top": {"bonds_to_the_slab_Å": {"Si2–Ni(s)": [2.67], "Cl3–Ni(s)": [2.29], "Cl4–Ni(s)": [2.38]}, "own_bonds_Å": {"Cl1–Si2": 2.04, "Si2–Cl3": 2.14, "Si2–Cl4": 2.12, "Si2–Cl5": 2.04}, "bader_charge_e": -0.04, "bader_charges_e": {"Cl1": -0.7, "Si2": 2.62, "Cl3": -0.63, "Cl4": -0.64, "Cl5": -0.7}, "work_function_eV": {"the_layer_alone": 5.86, "with_it": 5.45}, "wavenumbers_cm-1": "92i 28 40 62 65 149 159 161 179 195 238 329 477 498 576", "to_the_nearest_spectators_Å": ["Cl4–Cl(l) 2.97", "Cl5–Cl(l) 3.42", "Cl1–Cl(l) 3.42"], "structure_Å": "Cl1 0.00 0.00 3.76; Si2 -1.19 1.17 2.59; Cl3 -2.57 -0.29 1.87; Cl4 0.18 2.62 1.86; Cl5 -2.42 2.30 3.76; Ni(s) -1.66 0.68 0.01; Ni(s) 0.09 2.53 -0.51; Cl(l) 2.20 4.75 1.40; Cl(l) -3.12 4.73 1.47; Cl(l) 2.47 -0.57 1.47"}}, "notes": ["On the clean face, the saddle's mode hardly changes the reacting Si–Cl distance, so it's mainly another motion, such as a turn, a slide or an approach to the slab.", "In RPBE the reactant lies above the free molecule at this structure, so barriers and rates from that state mean little there."], "doubts": ["The barrier to getting through the layer from the gas has no estimate here, and may be what limits this step."], "run_times": ["a search for a fragment's layers with the learned potential PET-MAD (86 atoms): 2,637 s on 16 vCPUs (AMD EPYC).", "anneals by molecular dynamics, and relaxations with a learned potential, and not DFT (78 atoms): 63 s on one shared H100.", "relaxations with a learned potential, and not DFT (78 atoms): 1 s on one shared H100.", "rev-vdW-DF2 relaxation of a slab in our DFT code, 5 runs (78 atoms): 54 to 79 s each on 16 vCPUs (AMD EPYC, Intel Xeon).", "rev-vdW-DF2 single point on a slab in our DFT code, with a search for lower electronic states, 4 runs (78 to 83 atoms): 24 to 285 s each on 16 vCPUs (AMD EPYC).", "a search for a fragment's poses with the learned potential PET-MAD (77 atoms): 363 s on 16 vCPUs (AMD EPYC).", "a search for a step's saddles with the learned potential PET-MAD, 2 runs (77 to 83 atoms): 1,602 to 2,458 s each on 16 vCPUs (AMD EPYC, Intel Xeon).", "a search for a fragment's poses among spectators with the learned potential PET-MAD (83 atoms): 278 s on 16 vCPUs (AMD EPYC).", "rev-vdW-DF2 search for a saddle and its ends in our DFT code, with the learned potential PET-MAD choosing the steps (83 atoms): 2,221 s on 16 vCPUs (Intel Xeon).", "r²SCAN+rVV10 single point on a slab in our DFT code, with a search for lower electronic states, 2 runs (78 to 83 atoms): 132 to 133 s each on 16 vCPUs (AMD EPYC).", "optB88-vdW single point on a slab in our DFT code, with a search for lower electronic states, 2 runs (78 to 83 atoms): 68 to 106 s each on 16 vCPUs (AMD EPYC, Intel Xeon).", "RPBE single point on a slab in our DFT code, with a search for lower electronic states, 2 runs (78 to 83 atoms): 35 to 92 s each on 16 vCPUs (AMD EPYC, Intel Xeon).", "rev-vdW-DF2 force constants of an adsorbate by finite differences in our DFT code (83 atoms): 395 s on 16 vCPUs (AMD EPYC)."]}